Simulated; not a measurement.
{"formula": "CdIn4P4Se", "space_group": "R3m", "property": "electronic permittivity and Born charges", "method": {"name": "HSE06 perturbation theory, with the ions held, on the structure from r²SCAN+rVV10", "program": "dft", "known_error": "In our tests of HSE06 on 19 crystals without moments, the electronic permittivity was typically 2% from the measured one, and at worst 35% too low."}, "notes": ["Those differ slightly, which adds to the error of any difference between the runs, and can by itself fail a check.", "The structure's stability wasn't tested in HSE06."], "caution": "Some of these results are doubtful; see the notes after them.", "values": {"electronic_permittivity": null, "refractive_index": null, "principal_refractive_indices": null, "birefringence": null, "reflectance_below_the_gap": null, "electronic_polarisability_Å3_per_formula_unit": null, "electronic_permittivity_tensor": null, "born_charges_e": null}, "structure": {"cell": {"a": 4.178, "c": 51.618}, "sites": [["Cd", "3a", 0, 0, 0], ["In", "3a", 0, 0, 0.1957], ["In", "3a", 0, 0, 0.3977], ["In", "3a", 0, 0, 0.5945], ["In", "3a", 0, 0, 0.7967], ["P", "3a", 0, 0, 0.0484], ["P", "3a", 0, 0, 0.2455], ["P", "3a", 0, 0, 0.4475], ["P", "3a", 0, 0, 0.8464], ["Se", "3a", 0, 0, 0.645]], "relaxed_in": "r²SCAN+rVV10", "starting_structure": "a calculated one, made by putting other elements into a structure from the Materials Project or the Crystallography Open Database and relaxing it with the learned potential PET-OMat"}, "ground_state": {"method": "r²SCAN+rVV10", "program": "dft", "energy_above_hull_meV_per_atom": 11, "magnetic_order": "none"}, "notes_on_the_results": {"notes": ["The numbers that follow are only as calculated, and are too unsure to count as results. The response to a field didn't converge with the k-points of our usual mesh, and a run on a finer one gave no result.", "Electronic permittivity ε∞, with the ions held: 8.34 in the plane of a and b and 8.16 along c, with a mean of 8.28. Well below the gap and above the vibrations, the mean gives a refractive index of 2.878, and the birefringence is 0.031, with the lower index for a field along c.", "Born charges in e, as means over directions, with their range over an element's sites: Cd +2.18, In +2.52 to +2.74, P −2.55 to −2.46, Se −2.46.", "Where the gap without exact exchange is narrow or closed, as it is here, HSE06's electronic permittivity can be far off.", "The remaining notes are on the crystal's structure and ground state.", "At its size, the gap in r²SCAN+rVV10 is typically 20 to 40% too narrow, by our tests, and can be under half the real one."]}, "run_times": {"this_property": ["HSE06 single point (10 atoms, 49 k-points): 23 s on 16 vCPUs (AMD EPYC).", "HSE06 DFPT permittivity and Born charges with their ground state (10 atoms, 49 k-points): 16 min on 32 vCPUs (AMD EPYC).", "r²SCAN DFPT permittivity and Born charges with their ground state (10 atoms, 49 k-points): 56 s on 16 vCPUs (AMD EPYC).", "r²SCAN DFPT permittivity and Born charges with their ground state (10 atoms, 121 k-points, 484-point k-mesh for the density and further k-points of its own for the field's response): 80 s on 16 vCPUs (AMD EPYC).", "HSE06 DFPT permittivity and Born charges with their ground state, unfinished (10 atoms, 169 k-points): 10 h on 32 vCPUs (AMD EPYC).", "Together these used 329 vCPU-hours."]}}